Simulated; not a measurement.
{"formula": "CuMg2F6", "space_group": "P4_2/mnm", "property": "refractive index and optical absorption", "method": {"name": "r²SCAN by independent particles, moved to HSE06's gap, without excitons, local fields, phonons or spin–orbit coupling", "program": "dft", "known_error": "We have no test on magnets, and in our tests on 54 other crystals with direct gaps over 1.2 eV, it missed the refractive index measured below the gap by 3% on average."}, "notes": ["The onsets share the error of HSE06's gap. In our tests on 44 magnetic insulators of 3d metals, HSE06 missed the measured gap, mostly an edge of absorption, by 0.7 eV on average, and was usually too wide.", "The remaining notes are on the crystal's structure and ground state.", "r²SCAN can choose the wrong magnetic order, or give one to a crystal that really has none."], "caution": "Some of these results are doubtful; see the notes after them.", "structure": {"cell": {"a": 4.581, "c": 9.387}, "sites": [["Cu", "2a", 0, 0, 0], ["Mg", "4e", 0, 0, 0.3317], ["F", "4f", 0.2982, 0.2982, 0], ["F", "8j", 0.2996, 0.2996, 0.3282]], "relaxed_in": "r²SCAN", "starting_structure": "a calculated one from the Alexandria database"}, "values": {"refractive_index_at_long_wavelengths": 1.41, "electronic_permittivity": 2.0, "refractive_index_at_589_nm": 1.42, "birefringence_at_long_wavelengths": 0.002, "birefringence_at_589_nm": 0.002, "abbe_number": 100, "onset_of_direct_absorption_at_1_per_μm_eV": 6.29, "onset_above_band_gap_eV": 1.78, "onset_of_direct_absorption_at_10_per_μm_eV": 6.35, "direct_absorption_at_589_nm_per_μm": 0, "efficiency_of_an_ideal_solar_cell_0.5_μm_thick_by_direct_absorption_percent": 0.0}, "ground_state": {"method": "r²SCAN", "program": "dft", "energy_above_hull_meV_per_atom": 25, "magnetic_order": "antiferromagnetic"}, "notes_on_the_results": {"notes": ["Every transition is moved up by 3.40 eV, which makes the least direct gap 4.51 eV, as in HSE06. That is also its band gap.", "The transition across r²SCAN's least direct gap is forbidden or nearly so: its Kane energy 2|p|²/m is under 0.01 eV. No transition at that point up to 3.0 eV higher has a mean Kane energy of 1 eV.", "Direct absorption that is under 1 per μm, but can still matter in a thick piece, begins at the least direct gap of 4.51 eV.", "Some polarisation reaches 1 per μm at 4.51 eV, but from 4.55 to 5.51 eV none does, and only at 6.37 eV do they all. By axis, it is first reached at 6.28 eV across c and 4.51 eV along c. In between, the strongest absorption falls back to 0.00 per μm, at 4.70 eV.", "Up to 12 eV, the mean ε₂, smoothed, has peaks of 0.42 at 6.4 eV and 0.95 at 9.1 eV.", "The shift exceeds the gap that it corrects, so the strength of the absorption near the edge is uncertain. Where that absorption is strong, the index is uncertain too, even at long wavelengths. In a magnet one shift for all transitions is crude, and those within an ion's own shell, which colour many such crystals, are missing.", "A weaker band lies below the main absorption, and the onset at 1 per μm may be either's.", "The remaining notes are on the crystal's structure and ground state.", "Learned potentials relaxed some other structures of this formula and put them higher, and DFT didn't calculate them, so one may still be lower.", "Without a U, the gap in r²SCAN of a compound with moments on an open d shell can be several times too narrow."]}, "run_times": {"this_property": ["HSE06 single point with band energies (36 atoms, 45 k-points, bands at 8 k-points, spin-polarised): 1.8 min on 32 vCPUs (AMD EPYC).", "r²SCAN single point with independent-particle optics, 2 runs (36 atoms, 96 k-points, spin-polarised): 66 s (1 k-point for the optics, 44 empty bands) and 23 min (93 empty bands) on 16 vCPUs (AMD EPYC).", "Together these used 7.3 vCPU-hours."]}}